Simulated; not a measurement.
{"formula": "ZrSe2", "space_group": "P-3m1", "property": "point defect", "of": {"defect": "As on Se's site"}, "method": {"name": "DD-RSH-CAM supercell at one k-point, with the atoms held where r²SCAN+rVV10 left them after a search in PBEsol, and corrected for its size", "program": "VASP 6.6.1, with our DFT code for the band gap and the permittivities, and pydefect 0.10.1 for the correction", "known_error": "Four deep acceptors' levels were 0.4 to 1.2 eV deeper than measured."}, "notes": ["Charges from +3 to −1 were calculated, in a supercell of 54 atoms whose images lie 11.4 Å apart. There, at one mean-value k-point, away from Γ, VASP relaxed 16 defect structures with PBEsol, and then, with r²SCAN+rVV10, the best at each charge that the defect held. A relaxation stops, often at its first step in the second functional, once it is predicted to gain under 4 meV more in the first or 8 meV in the second, and that gain is counted. One that runs out of steps may have up to 50 meV left. The size correction (after Kumagai and Oba) uses a static permittivity of 7 to 58 by axis.", "Only the nearest neighbours are listed, so longer bonds may be left out."], "caution": "Some of these results are doubtful; see the notes after them.", "structure": {"cell": {"a": 3.788, "c": 6.183}, "sites": [["Zr", "1a", 0, 0, 0], ["Se", "2d", "1/3", "2/3", 0.2537]], "relaxed_in": "r²SCAN+rVV10", "starting_structure": "a calculated one from the Materials Project"}, "values": {"host_band_gap_eV": 0.99, "stable_charges": null, "transition_levels": [{"charges": "+3/0", "above_valence_band_eV": null, "below_conduction_band_eV": null}, {"charges": "0/-1", "above_valence_band_eV": null, "below_conduction_band_eV": null}]}, "ground_state": {"method": "r²SCAN+rVV10", "program": "our DFT code", "energy_above_hull_meV_per_atom": 0, "magnetic_order": "none"}, "notes_on_the_results": {"notes": ["VASP then ran DD-RSH-CAM on five of the defect's structures and on the perfect cell, with the atoms held. Those are the states that were stable in r²SCAN or might become so, and the hybrid hasn't tested any other charge. The valence-band top is the perfect cell's highest level, moved by r²SCAN's step from its k-point to the true top, and the gap of 1.0 eV is DD-RSH-CAM's by our DFT code. DD-RSH-CAM's share of exact exchange falls from 100% at short range to 9% at long range, which is the inverse of the crystal's electronic permittivity, and is half way between at 0.4 Å. Where a band edge is made of d levels whose shell isn't full, DD-RSH-CAM's gap can be far too wide: by 1 to 3 eV in the monoxides from MnO to NiO (Liu et al., 2020, J. Phys.: Condens. Matter 32, 015502). In our tests it is 0.7 eV too wide in TiO₂, whose shell is empty, and in LiCoO₂, whose cobalt has no moment, it is 6.5 eV where HSE06 gives 4.2.", "The study in r²SCAN has these doubts. The closed shell at a charge of +1 came out unstable beside a stable open one, from whose structure it wasn't started. So a lower form or spin of it may have been missed, and its energy and levels aren't settled. That charge may be the lowest in mid-gap, so the energy there isn't settled. The hybrid ran only on its structures, so a level beside a charge of +1 isn't settled here either.", "A carrier that is widely spread in r²SCAN isn't shown to be localised in the hybrid. In so small a cell its exchange with itself and the size correction then make its level too deep, so that isn't settled. In our tests such acceptors came out 0.15 to 0.35 eV deeper than measured.", "As the Fermi level rises through the gap, the defect's charge seems to go from +3 to 0, then −1. (+3/0) isn't settled, and came out 0.18 eV above the valence-band top and 0.81 eV below the conduction-band bottom. It takes more than one electron at once (negative U), and there the charge +2 lies 0.05 eV higher and +1 lies 0.14 eV higher. (0/−1) isn't settled, and came out 0.19 eV above the valence-band top and 0.79 eV below the conduction-band bottom.", "Counting from the valence-band top, the study from r²SCAN+rVV10's energies, in HSE06's gap of 1.0 eV, has (+3/+2) at 0.03 eV; (+2/−1) at 0.06 eV. That puts (+3/+2) 0.93 eV and (+2/−1) 0.91 eV below HSE06's conduction-band bottom. Not all of that study's levels are settled.", "At a charge of −1, it has 3 Zr at 2.63 Å, where Se had 3 Zr at 2.69 Å. At a charge of 0, with one unpaired electron and 33% of the atoms' spin on one As, it has 3 Zr at 2.67 Å, where Se had 3 Zr at 2.69 Å. At a charge of +3, it has 2 Se at 2.48 to 2.51 Å and 2 Zr at 2.87 to 2.91 Å, where Se had 3 Zr at 2.69 Å, and lies 1.4 Å off the site.", "That near the valence-band top, and at so high a charge, (+3/0) may not lie in the gap at all, given the error of the correction for the cell's size.", "The remaining notes are on the crystal's structure and ground state.", "At its size, the gap in r²SCAN+rVV10 is typically 20 to 40% too narrow, by our tests, and can be under half the real one."]}, "run_times": {"this_property": ["Our DFT code, r²SCAN DFPT permittivity and Born charges with their ground state (3 atoms, 320 k-points, 1,352-point k-mesh for the density and further k-points of its own for the field's response): 72 s on 4 vCPUs (Intel Xeon).", "Our DFT code, RPA@r²SCAN dielectric matrix at one q-point with its ground state (3 atoms, 9 k-points, 690 empty bands, 150 eV screening cutoff): 5 s on 4 vCPUs (Intel Xeon).", "Our DFT code, DD-RSH-CAM single point (3 atoms, 240 k-points): 16 s on 16 vCPUs (AMD EPYC).", "Our DFT code, DD-RSH-CAM's screened stand-in single point with band energies (3 atoms, 240 k-points, bands at 3 k-points): 32 s on 16 vCPUs (AMD EPYC).", "Our DFT code, r²SCAN single point, 2 runs (3 atoms): 5 s (144 k-points) and 7 s (576 k-points) on 4 vCPUs (Intel Xeon).", "Our DFT code, r²SCAN single point with band energies, 4 runs (3 atoms): from 4 s (320 k-points, bands at 12 k-points) to 9 s (320 k-points, bands at 33 k-points) on 4 vCPUs, summing to 25 s.", "Our DFT code, HSE06 single point with band energies (3 atoms, 240 k-points, bands at 3 k-points): 26 s on 16 vCPUs (AMD EPYC).", "Our DFT code, r²SCAN DFPT Γ-point phonons, permittivity and Born charges with their ground state (3 atoms, 320 k-points, 1,352-point k-mesh for the density and further k-points of its own for the field's response): 45 s on 4 vCPUs (AMD EPYC).", "pydefect, finite-size charge corrections, 21 runs: 2 to 4 s each on 4 vCPUs, summing to 51 s.", "Its runs, timed or not, include those on the perfect crystal, and the semilocal search for the defect's structures."]}}